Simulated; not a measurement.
{"formula": "Fr2LiMoF6", "space_group": "Fm-3m", "property": "effective masses", "method": {"name": "r²SCAN+U without spin–orbit coupling or phonons, as the bare bands' conductivity masses, averaged over each edge's carriers at 300 K", "program": "The DFT code and BoltzTraP2 26.3.1"}, "notes": ["The distance to the next band is the least at one k-point, among the states within 0.1 eV of the edge.", "A density-of-states mass is that of one band with both spins which would hold as many carriers.", "Spin–orbit coupling on its heavy atoms can change the masses markedly.", "The moments are held in their order, which a real crystal may have lost at 300 K. Another order, even of nearly the same energy, can halve or double a heavy mass.", "These masses can depend strongly on the U, and with the same U two codes differed by a quarter in one of our tests. Real carriers in such a crystal may hop as small polarons, which are left out.", "The remaining notes are on the crystal's structure and ground state.", "Nearly all the compounds of Fr from which the hull is built are copies of like elements' compounds, so a missing competing phase is likelier than usual.", "The gap in r²SCAN+U may be too narrow, but a U on Mo or W can also open a gap in a crystal that is really a metal.", "r²SCAN+U can choose the wrong magnetic order, or give one to a crystal that really has none."], "caution": "Some of these results are doubtful; see the notes after them.", "structure": {"cell": {"a": 8.822}, "sites": [["Fr", "8c", 0.25, 0.25, 0.25], ["Li", "4a", 0, 0, 0], ["Mo", "4b", 0.5, 0.5, 0.5], ["F", "24e", 0.2628, 0, 0]], "relaxed_in": "r²SCAN+U (U = 2.7 eV on Mo)", "starting_structure": "a guess, made by putting other elements into another crystal's structure, with its cell estimated from like compounds, by learned potentials and a fit to DFT's volumes"}, "values": {"electron_mass_mₑ": 3.7, "electron_density_of_states_mass_mₑ": 4.1, "effective_density_of_conduction_states_at_300_K_per_cm3": 2.1e+20, "conduction_bottom_at": "X", "distance_to_the_next_conduction_band_of_its_spin_eV": 0.0, "distance_to_the_conduction_bottom_of_the_other_spin_eV": 0.07, "hole_mass_mₑ": 19, "hole_density_of_states_mass_mₑ": 24, "effective_density_of_valence_states_at_300_K_per_cm3": 3e+21, "valence_top_at": "W", "distance_to_the_next_valence_band_of_its_spin_eV": 0.0, "distance_to_the_valence_top_of_the_other_spin_eV": 2.47}, "ground_state": {"method": "r²SCAN+U", "program": "dft", "energy_above_hull_meV_per_atom": 32, "magnetic_order": "ferromagnetic", "kind_of_order_is_decided_in_this_method": false}, "notes_on_the_results": {"notes": ["The valence band comes within 0.02 eV of its top at X too.", "HSE06 puts the conduction bottom at Γ, so the electrons' masses may differ from these.", "HSE06 puts the valence top at X, so the holes' masses may differ from these.", "The remaining notes are on the crystal's structure and ground state.", "The magnetic order is undecided, since the lowest states are too close to rank with confidence.", "The gap depends on the order: in r²SCAN+U and on the same k-points, another state, with opposed spins and no net moment, has a gap that is 0.09 eV wider."], "on_the_method": {"known_error": "We have no test on magnets or on bands as narrow as its electrons' and holes', whose masses depend strongly on the functional and the U, and whose real carriers often hop as small polarons."}}, "run_times": {"this_property": ["r²SCAN+U single point with band energies, 3 runs (10 atoms, 6×6×6 k-mesh, spin-polarised): from 26 s (bands at 1 k-point) to 39 s (bands at 20 k-points) on 4 vCPUs (Intel Xeon), summing to 92 s.", "r²SCAN+U single point with band energies, 3 runs (10 atoms, 6×6×6 k-mesh, spin-polarised): from 16 s (bands at 102 k-points) to 57 s (bands at 320 k-points) on 16 vCPUs (Intel Xeon), summing to 1.9 min.", "BoltzTraP2, band interpolation and Boltzmann transport (10 atoms, 10 bands, 125 irreducible k-points): 9 s on 4 vCPUs (AMD EPYC).", "Together these used 37 vCPU-minutes."]}}